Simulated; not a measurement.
{"step": "Al(CH2CHCH2)Cl2* → AlCl2* + CH2CHCH2*", "face": "NiAl(100)", "about": "Part of a network of reactions for the thermal atomic layer deposition of NiAl on itself. The slab was cut from the crystal at rev-vdW-DF2's lattice (a = 2.881 Å), and is 8.6 Å thick, with its lowest 57% of atoms held and Al outermost. In rev-vdW-DF2 its surface energy is 26% above that of the lowest face that was tried, (110), at chemical potentials midway between those of the film's equilibria with its two neighbouring solids. In rev-vdW-DF2's tests of this slab with Cl, CO and an adatom, a finer k-mesh than the energies' moved an energy of adsorption by up to 0.02 eV (1.4%), a wider cell (where the site was the same) by 0.007 eV (0.4%), and more held layers by 0.03 eV (1.9%), where the percentages are of those energies' mean size.", "method": "Plane-wave PAW DFT in our DFT code. rev-vdW-DF2 made the structures and vibrations, from starts that learned potentials proposed, and r²SCAN+rVV10, optB88-vdW and RPBE are single points on those structures. optB88-vdW is close kin to rev-vdW-DF2, so their agreement shows little, and RPBE has no dispersion, so it binds large fragments too weakly. A star marks what is adsorbed. Each fragment is alone in its cell on a clean face, where a film that grows is crowded and rough. Energies are electronic, with no zero-point energy unless they say so. The slab is Al48Ni36, with its lowest 48 atoms held, in a cell of 1.00 nm² by 25 Å, with a dipole correction. Its k-mesh is 2×2 shifted for structures and 3×3 shifted for energies, which are extrapolated from a Gaussian smearing of 0.2 eV. Each energy had a search for lower electronic states. rev-vdW-DF2's also tested for a magnet, and the other methods have spin only where it found one. Wavenumbers are with the slab held still, so by the reduced mass the stretch of a bond to one of its atoms is too low, by up to about half where that atom is much the lighter. Reactants and products are each at their lowest found, and apart, from runs that aren't among those timed here. Free molecules and solids were relaxed in rev-vdW-DF2 too, in cells and meshes of their own, and each method has one cutoff for them and the slab. Atoms count as bonded within 1.22 times the sum of their covalent radii plus 0.1 Å, and hollows of different stacking aren't told apart.", "search": "The learned potential PET-MAD began 32 scans, and refined the lowest, which it also tried at 24 other places. Another learned potential climbed from 32 copies of the lowest tops. DFT tried 2 of the lowest paths, and a lower one may exist. Moves between sites and conformers are taken to be faster than the step. One calculator jumped between all these structures, which is the likely cause of any warning on its trajectory's energy.", "known_errors": ["Against 15 barriers of small molecules on Ru, Rh, Ir and NiAl, derived from measurements (three are those of functionals that match molecular beams, one of them RPBE), the mean absolute error was 0.41 eV (46% of the mean size) in rev-vdW-DF2, 0.50 (55%) in r²SCAN+rVV10, 0.35 (39%) in optB88-vdW and 0.16 (18%) in RPBE. On average rev-vdW-DF2 put the 7 from the gas 0.56 eV (77%) too low, the 5 splittings on the surface 0.29 eV (31%) too low and the 3 recombinations 0.28 eV (22%) too high. In rev-vdW-DF2, 29 differences between them of over 0.2 eV (0.87 on average) were 58% off, and 86% had the right sign. So rev-vdW-DF2 missed our pass mark (0.2 eV and 25%, with differences under 50% off and 85% right in sign). RPBE met it. Trends between faces are barely tested. No measured case had a halogen, a precursor or a large ligand, or was on Mo or a silicide.", "In all 26 whole reactions that were checked against tabulated enthalpies (of metal halides, carbonyls and RuO₄), all four methods put the way from the gaseous precursor to the film too far uphill, by a mean 1.6 to 1.9 eV a molecule (47% to 57% of the mean size). Their spread doesn't show this error, and how it's shared among the steps is unknown.", "A random 162 steps were searched again on PET-MAD alone, about three times as hard and from another seed. In rev-vdW-DF2 its top was over 0.1 eV lower (about 14% of a typical barrier) in 24, and that much higher in 11. Only 10 of the lower ones were converged saddles that lead to the products, and those were at most 0.5 eV lower.", "As a test of the program alone, VASP made r²SCAN+rVV10 single points on the same structures for 1099 steps of smaller fragments without spin. Its barriers differed from our DFT code's by a mean 0.004 eV (0.6% of their mean size), and by at most 0.03."], "outcome": "The top is a saddle that was converged on DFT's forces, with a negative curvature along its mode. DFT relaxations from its two sides gave the structures before and after it. Those could stop at 0.05 eV/Å, so either may be a shelf and no true minimum.", "top_above_the_reactants_eV": {"rev-vdW-DF2": 0.15, "r²SCAN+rVV10": 0.27, "optB88-vdW": 0.14, "RPBE": 0.09, "range": "0.18 eV, 111% of their mean size (0.13 eV without RPBE)"}, "top_above_the_free_molecule_eV": {"rev-vdW-DF2": -3.15, "r²SCAN+rVV10": -3.33, "optB88-vdW": -3.19, "RPBE": -1.84, "range": "1.49 eV, 52% of their mean size (0.18 eV without RPBE)", "signs": "agree"}, "reaction_energy_eV": {"rev-vdW-DF2": -0.35, "r²SCAN+rVV10": -0.2, "optB88-vdW": -0.39, "RPBE": -0.56, "range": "0.36 eV, 96% of their mean size (0.19 eV without RPBE)", "signs": "agree"}, "rates": {"about": "By transition-state theory, at kT/h over the highest in free energy of the top and the two sides, with no tunnelling, diffusion or count of equivalent paths. Where two fragments meet, a constant is per site, and is to be multiplied by both coverages. The adsorbate's atoms vibrate harmonically on a rigid slab, with imaginary modes and those under 50 cm⁻¹ raised to that, which understates the entropy of what is loosely bound.", "°C": [200, 300, 400], "forward": {"rev-vdW-DF2_zero_point_change_to_the_top_eV": -0.03, "rev-vdW-DF2_prefactor_over_the_top_at_300_°C_per_s": "4.8e+12", "log10_rate_constant_per_s": {"rev-vdW-DF2": [11.4, 11.6, 11.8], "r²SCAN+rVV10": [10.1, 10.6, 10.9], "optB88-vdW": [11.5, 11.7, 11.9], "RPBE": [11.9, 12.1, 12.2], "range": [1.8, 1.5, 1.3], "range_without_RPBE": [1.4, 1.1, 1.0]}}, "backward": {"rev-vdW-DF2_zero_point_change_to_the_top_eV": -0.01, "rev-vdW-DF2_prefactor_over_the_top_at_300_°C_per_s": "1.9e+12", "log10_rate_constant_per_s": {"rev-vdW-DF2": [7.1, 8.0, 8.7], "r²SCAN+rVV10": [7.5, 8.3, 8.9], "optB88-vdW": [6.8, 7.8, 8.4], "RPBE": [5.4, 6.6, 7.5], "range": [2.1, 1.7, 1.4], "range_without_RPBE": [0.7, 0.5, 0.5]}}, "from_the_gas": {"about": "Of an ideal gas that is trapped at every collision, and then either leaves or takes this step, on 15 sites a nm².", "collisions_per_site_and_s_at_10_Pa": [6900.0, 6200.0, 5700.0], "log10_chance_per_collision": {"rev-vdW-DF2": [0.0, 0.0, 0.0], "r²SCAN+rVV10": [0.0, 0.0, 0.0], "optB88-vdW": [0.0, 0.0, 0.0], "RPBE": [0.0, 0.0, 0.0], "range": [0.0, 0.0, 0.0], "range_without_RPBE": [0.0, 0.0, 0.0]}}}, "in_rev-vdW-DF2": {"apart": {"Al(CH2CHCH2)Cl2*": "Al to 2 Al; C to 1 Al (×3); Cl to 1 Al", "AlCl2*": "Al to 2 Al; Cl to 1 Al", "CH2CHCH2*": "C to 1 Al (×3)"}, "along_the_path": {"before": {"eV_against_the_top_on_the_structures_mesh": -0.06, "parting_Al1–C7_Å": 2.2, "bonded": "Al to 2 Al; C to 1 Al (×3); Cl to 1 Al"}, "top": {"eV_against_the_top_on_the_structures_mesh": 0.0, "parting_Al1–C7_Å": 2.62, "bonded": "Al to 3 Al; C to 1 Al (×3); Cl to 1 Al"}, "after": {"eV_against_the_top_on_the_structures_mesh": -0.14, "parting_Al1–C7_Å": 3.5, "bonded": "Al to 2 Al; C to 1 Al (×3); Cl to 1 Al"}}, "at_the_top": {"bonds_to_the_slab_Å": {"Al1–Al(s)": [2.6, 2.85, 3.05], "C2–Al(s)": [2.03], "C5–Al(s)": [2.04], "C7–Al(s)": [2.09], "Cl10–Al(s)": [2.35]}, "own_bonds_Å": {"C2–C5": 1.55, "C5–C7": 1.55, "Al1–Cl10": 2.36, "Al1–Cl11": 2.13}, "bader_charge_e": -2.61, "bader_charges_e": {"Al1": 1.08, "C2": -0.65, "C5": -0.57, "C7": -0.7, "Cl10": -0.88, "Cl11": -0.81}, "work_function_eV": {"clean": 4.22, "with_it": 4.83}, "largest_move_of_a_slab_atom_Å": 0.18, "wavenumbers_cm-1": "92i 57 62 86 96 164 175 188 200 209 295 379 401 449 491 518 554 597 796 933 956 1038 1041 1123 1138 1224 1359 1372 2779 2877 2889 2900 2944", "structure_Å": "Al1 0.00 0.00 2.10; C2 -3.16 2.05 2.02; H3 -4.04 2.51 2.50; H4 -2.88 1.19 2.65; C5 -2.03 3.11 1.93; H6 -2.16 3.87 2.72; C7 -0.59 2.55 2.04; H8 -0.54 1.89 2.94; H9 0.12 3.35 2.30; Cl10 2.23 0.73 2.34; Cl11 -0.51 -0.58 4.09; Al(s) -1.41 -0.15 -0.08; Al(s) 0.90 -1.72 0.01; Al(s) 0.04 2.27 0.07; Al(s) -3.76 1.51 0.16; Al(s) -2.25 3.95 0.08; Al(s) 2.57 0.73 0.02"}}, "notes": ["No barrier was sought between the gas and its adsorbed state."], "run_times": ["a search for a fragment's poses with the learned potential PET-MAD (95 atoms): 1,030 s on 16 vCPUs (Intel Xeon).", "a search for a step's saddles with the learned potential PET-MAD (95 atoms): 566 s on 16 vCPUs (Intel Xeon).", "rev-vdW-DF2 search for a saddle and its ends in our DFT code, with the learned potential PET-MAD choosing the steps (95 atoms): 369 s on 16 vCPUs (Intel Xeon).", "rev-vdW-DF2 relaxation of a slab in our DFT code (84 atoms): 53 s on 16 vCPUs (Intel Xeon).", "rev-vdW-DF2 single point on a slab in our DFT code, with a search for lower electronic states, 3 runs (84 to 95 atoms): 25 to 525 s each on 16 vCPUs (AMD EPYC, Intel Xeon).", "r²SCAN+rVV10 single point on a slab in our DFT code, with a search for lower electronic states, 2 runs (84 to 95 atoms): 214 to 243 s each on 16 vCPUs (AMD EPYC, Intel Xeon).", "optB88-vdW single point on a slab in our DFT code, with a search for lower electronic states, 2 runs (84 to 95 atoms): 37 to 39 s each on 16 vCPUs (AMD EPYC).", "RPBE single point on a slab in our DFT code, with a search for lower electronic states, 2 runs (84 to 95 atoms): 38 to 58 s each on 16 vCPUs (AMD EPYC, Intel Xeon).", "searches for saddles and their ends with a learned potential, and not DFT (95 atoms): 19 s on one shared H100.", "rev-vdW-DF2 force constants of an adsorbate by finite differences in our DFT code, 2 runs (95 atoms): 465 to 821 s each on 16 vCPUs (Intel Xeon)."]}